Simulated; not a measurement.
{"formula": "C18H14Te", "space_group": "C2/c", "property": "Bader charges", "method": {"name": "r²SCAN+rVV10, with Bader's analysis of an all-electron density by linearised augmented plane waves (LAPW), on the structure that was relaxed by PAW", "program": "dft", "known_error": "We give no figure for the error by LAPW, which is used since the crystal has a C–C bond under 1.3 Å. How the electrons of a short C–C bond, triple or double, are divided between its two carbons is sensitive to the method and the basis, so those carbons' own charges are less sure than an element's mean."}, "notes": ["Sites are numbered by element in the order of the structure's list, and are given only where an element's atoms differ by 0.05 e or more.", "A Bader charge is not an oxidation state: in a salt it's usually smaller, and in an alloy it also counts how the atoms share the space.", "Our own script averages the atoms' charges, and gives any maximum of the density on a bond between two like atoms of a non-metal or metalloid to those atoms.", "The values leave out spin–orbit coupling.", "The remaining notes are on the crystal's structure and ground state.", "In a crystal of molecules, the gap in r²SCAN+rVV10 was typically 35 to 45% narrower than by G₀W₀ in our tests."], "structure": {"cell": {"a": 25.355, "b": 4.868, "c": 11.205, "beta": 100.54}, "sites": [["C", "8f", 0.0436, 0.1687, 0.3564], ["C", "8f", 0.0716, 0.3428, 0.415], ["C", "8f", 0.1011, 0.3493, 0.0892], ["C", "8f", 0.1063, 0.4521, 0.975], ["C", "8f", 0.1366, 0.1528, 0.1463], ["C", "8f", 0.1475, 0.3488, 0.9192], ["C", "8f", 0.1779, 0.0516, 0.0917], ["C", "8f", 0.1825, 0.1521, 0.9772], ["C", "8f", 0.2161, 0.163, 0.6518], ["H", "8f", 0.0691, 0.4256, 0.1327], ["H", "8f", 0.1319, 0.0771, 0.2349], ["H", "8f", 0.1515, 0.4261, 0.8305], ["H", "8f", 0.2009, 0.3688, 0.6251], ["H", "8f", 0.2146, 0.0754, 0.9342], ["H", "8f", 0.2215, 0.151, 0.7504], ["H", "8f", 0.2554, 0.1421, 0.626], ["Te", "4e", 0, 0.882, 0.25]], "relaxed_in": "r²SCAN+rVV10", "starting_structure": "a measured one from the Crystallography Open Database"}, "values": {"mean_charges_e": {"C": -0.07, "H": 0.03, "Te": 0.97}, "charges_of_unlike_sites_e": {"C1": -0.18, "C2": -0.49, "C3": -0.01, "C4": 0.07, "C5": -0.02, "C6": -0.02, "C7": 0.0, "C8": -0.03, "C9": 0.02, "H1": 0.05, "H2": 0.04, "H3": 0.04, "H4": 0.03, "H5": 0.02, "H6": 0.0, "H7": 0.0}, "mean_basin_volumes_Å3": {"C": 11.8, "H": 6.5, "Te": 36.6}}, "ground_state": {"method": "r²SCAN+rVV10", "program": "dft", "energy_above_hull_meV_per_atom": 285, "magnetic_order": "none"}, "run_times": {"this_property": ["r²SCAN+rVV10 all-electron LAPW single point with Bader charges (66 atoms, 80 k-points): 6.8 min on 16 vCPUs (Intel Xeon)."]}}